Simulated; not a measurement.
{"formula": "AgAlO2", "space_group": "P6_3/mmc", "property": "relaxed structure and formation energy", "method": {"name": "r²SCAN", "program": "dft", "known_error": "On oxides and halides in our tests, it missed measured formation enthalpies by 0.07 eV per atom and volumes by 1% on average. Its competing phases and elements may have used one too. Put on one zero, their energies agreed within 0.13 meV per atom in nine of ten, but about one magnetic run in fifty ended in another state."}, "notes": ["A learned potential took the relaxation's first steps, and DFT finished it. No distortion of lower symmetry was looked for, except any that an order of spins or orbitals brings, so the crystal may be unstable against one.", "The hull is built from a list of measured and predicted phases of these elements, in the same method. Most of those were relaxed by a learned potential and then loosely by DFT, which in a few left the potential's cell as it was.", "In our tests the cohesive energies of 22 transition metals missed by 0.4 eV per atom on average, and a compound carries its elements' errors in proportion.", "The formation energy is relative to fcc Ag, fcc Al and O₂ molecules.", "r²SCAN puts Cu's and Ag's filled d levels too high, so such a compound's gap is typically 0.8 to 1.5 eV too narrow, and can close."], "values": {"formation_energy_eV_per_atom": -2.182, "energy_above_hull_meV_per_atom": 0, "cohesive_energy_eV_per_atom": 5.22, "band_gap_eV": 1.9, "gap_is_direct": false, "least_direct_gap_eV": 3.0, "density_g_per_cm3": 6.29, "volume_Å3_per_atom": 11.01, "magnetic_order": "none", "dimensions_of_bonding": 3, "is_polar": false, "nearest_neighbours_Å": {"Al–O": 1.92, "Ag–O": 2.11}, "neighbours": {"Ag": "2 O at 2.11 Å (180° apart) and 6 Ag at 2.88 Å", "Al": "6 O at 1.92 Å [AlO₆ octahedron, angles 83 to 97°]", "O": "3 Al at 1.92 Å and 1 Ag at 2.11 Å"}, "shortest_distances_of_other_pairs_Å": {"Al–Al": 2.88, "Ag–Al": 3.49}, "lowest_mixture_of_other_formulas": [{"formula": "Al2O3", "space_group": "R-3c", "share_of_atoms": 0.625, "formation_energy_eV_per_atom": -3.308, "structure_is_from": "the Materials Project"}, {"formula": "Ag2O", "space_group": "Pn-3m", "share_of_atoms": 0.375, "formation_energy_eV_per_atom": -0.148, "structure_is_from": "the Materials Project"}], "energy_above_that_mixture_meV_per_atom": -59}, "measured": ["Measured at an unlisted temperature: a = 2.896 Å and c = 12.219 Å (Crystal Structure Communications 10, 173, 1981; COD 1509232). The relaxed volume is 0.8% smaller. In the measured cell, the relaxed fractional coordinates put every atom within 0.01 Å of its measured place.", "Measured on AgAlO2 (Pna21): band gap 2.8 eV (powder).", "Measured on AgAlO2 (Pna21): band gap 2.95 eV (powder).", "Measured on AgAlO2 (Pna21): optical gap 2.8 eV (give or take 0.1, at an unstated temperature, by diffuse reflectance, on a powder).", "Measured: volume 11.09 Å³/atom (diffraction)."], "structure": {"cell": {"a": 2.88, "c": 12.26}, "sites": [["Ag", "2c", "1/3", "2/3", 0.25], ["Al", "2a", 0, 0, 0], ["O", "4f", "1/3", "2/3", 0.0779]], "relaxed_in": "r²SCAN", "before_relaxation": {"source": "a measured one from the Crystallography Open Database", "space_group": "P6_3/mmc", "cell": {"a": 2.896, "c": 12.219}, "sites": [["Ag", "2c", "1/3", "2/3", 0.25], ["Al", "2a", 0, 0, 0], ["O", "4f", "1/3", "2/3", 0.0781]]}}, "notes_on_the_results": {"notes": ["Through its 6 O, Al shares edges with 6 Al. That count leaves out Ag.", "Another structure of this formula, one built by analogy with a form of AgInO₂, in space group R-3m, is level with the crystal, and has nearly the same volume.", "The relaxed crystal is itself among the listed phases, one from the Materials Project, and the Materials Project or the COD lists a sample in its space group.", "No moments survive from a start with parallel spins.", "The band gap is indirect, from a point near k = (0.4, 0.14, 0) to Γ. The least direct gap lies at Γ. Here k is in the reciprocal axes of the conventional cell."]}, "run_times": {"relaxation_and_ground_state": ["r²SCAN single point, 2 runs (8 atoms): 5 s (507 k-points) and 7 s (128 k-points, spin-polarised) on 4 vCPUs (AMD EPYC).", "r²SCAN relaxation (8 atoms, 128 k-points, 5 steps): 7 s on 4 vCPUs (AMD EPYC).", "r²SCAN single point with band energies, 2 runs (8 atoms, 128 k-points): 5 s (bands at 17 k-points) and 6 s (bands at 79 k-points) on 4 vCPUs (AMD EPYC).", "Together these used 2.0 vCPU-minutes."]}}